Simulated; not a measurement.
{"formula": "AlAsTe", "space_group": "Pca2_1", "property": "refractive index and optical absorption", "method": {"name": "r²SCAN by independent particles, moved to HSE06's gap, without excitons, local fields, phonons or spin–orbit coupling", "program": "dft", "known_error": "In our tests on 54 crystals with direct gaps over 1.2 eV, it missed the refractive index measured below the gap by 3% on average, while Abbe numbers were about a quarter too high, and absorption near the edge was often only half the measured."}, "notes": ["Local fields, which are strong in a molecule or a molecular ion, would lower the index most along its bonds, and can halve the birefringence. If p, d or f levels of Te form a band edge, spin–orbit coupling mixes them, which can brighten a weak or forbidden transition, though not one that parity forbids."], "caution": "Some of these results are doubtful; see the notes after them.", "structure": {"cell": {"a": 6.513, "b": 6.558, "c": 6.497}, "sites": [["Al", "4a", 0.0191, 0.2137, 0], ["As", "4a", 0.1166, 0.1305, 0.3746], ["Te", "4a", 0.1126, 0.64, 0.1042]], "relaxed_in": "r²SCAN", "starting_structure": "a calculated one from the Alexandria database"}, "values": {"refractive_index_at_long_wavelengths": 3.72, "electronic_permittivity": 13.8, "refractive_index_at_589_nm": 4.98, "refractive_index_at_589_nm_by_polarisation": {"along a": 5.04, "along b": 4.99, "along c": 4.92}, "birefringence_at_long_wavelengths": 0.009, "birefringence_at_589_nm": 0.118, "abbe_number": null, "onset_of_direct_absorption_at_1_per_μm_eV": 1.92, "onset_above_band_gap_eV": 1.06, "onset_of_direct_absorption_at_10_per_μm_eV": 2.16, "direct_absorption_at_589_nm_per_μm": 6.2, "efficiency_of_an_ideal_solar_cell_0.5_μm_thick_by_direct_absorption_percent": 8.3}, "ground_state": {"method": "r²SCAN", "program": "dft", "energy_above_hull_meV_per_atom": 97, "magnetic_order": "none"}, "notes_on_the_results": {"notes": ["Every transition is moved up by 0.36 eV, which makes the least direct gap 1.73 eV, as in HSE06. The band gap in HSE06 is 0.85 eV, and without phonons nothing is absorbed between the two.", "The transition across r²SCAN's least direct gap, at Γ, is forbidden or nearly so: its Kane energy 2|p|²/m is under 0.01 eV. The first transition at that point whose mean Kane energy is 1 eV or more lies 0.91 eV higher.", "The polarisations' onsets lie close together: their spread, from where one reaches 1 per μm to where all do, is 0.03 eV.", "Up to 9 eV, the mean ε₂, smoothed by 0.1 eV, has a peak of 22 at 3.9 eV.", "Light of 589 nm lies above the direct gap, so the index there is the real part of a complex one, which we haven't tested and which can change fast with the wavelength. The mean index rises by 0.2569 from 656 to 486 nm, for an Abbe number of 15.6, which doesn't count, since the crystal absorbs at or near those wavelengths.", "Sunlight (AM1.5G) offers 52.3 mA/cm² above the band gap of 0.85 eV, of which a film 500 nm thick on a mirror, with no reflection at its front, absorbs 16.8 by direct transitions. With only the radiative loss of a perfect absorber with that gap, a film's efficiency would be 8.3%. With so indirect a gap a real film also absorbs with a phonon's help, as silicon does, and could be far more efficient.", "The onsets share the error of HSE06's gap. In our tests on 27 semiconductors to which it gave under 1 eV, HSE06 missed the measured gap by 0.2 eV on average.", "The remaining notes are on the crystal's structure and ground state.", "Without spin–orbit coupling, a narrow gap in r²SCAN of a compound of Sb, Te, Hg or Tl can be too wide as well as too narrow."]}, "run_times": {"this_property": ["HSE06 single point with band energies (12 atoms, 54 k-points, bands at 7 k-points): 49 s on 16 vCPUs (Intel Xeon).", "r²SCAN single point with independent-particle optics (12 atoms, 128 k-points, 120 bands, k·p interpolation between the k-points): 53 s on 4 vCPUs (AMD EPYC).", "r²SCAN single point with independent-particle optics (12 atoms, 128 k-points, 1 k-point for the optics, 18 empty bands): 26 s on 4 vCPUs (AMD EPYC).", "Together these used 18 vCPU-minutes."]}}